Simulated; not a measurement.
{"formula": "La3AlTe6", "space_group": "Cmc2_1", "property": "relaxed structure and formation energy", "method": {"name": "r²SCAN+rVV10", "program": "dft", "known_error": "On compounds with a large volume per atom in our tests, it missed measured formation enthalpies by 0.06 eV per atom and volumes by 1.7% on average. Its competing phases and elements may have used one too. Put on one zero, their energies agreed within 0.13 meV per atom in nine of ten, but about one magnetic run in fifty ended in another state."}, "notes": ["A learned potential took the relaxation's first steps, and DFT finished it. No distortion of lower symmetry was looked for, except any that an order of spins or orbitals brings, so the crystal may be unstable against one.", "The values with spin–orbit coupling rest on a further run, with no atom moved. All the others leave it out.", "The hull is built from a list of measured and predicted phases of these elements, in the same method. Most of those were relaxed by a learned potential and then loosely by DFT, which in a few left the potential's cell as it was.", "A label such as La1 counts that element's sites, in the structure's order.", "The formation energy is relative to double hcp La, fcc Al and trigonal Te.", "Our list of phases has no other structure of this formula, so none was compared.", "The gap in r²SCAN+rVV10 is typically 20 to 30% too narrow, by our tests.", "With spin–orbit coupling a gap in r²SCAN+rVV10 is usually too narrow, so it needn't be nearer the real one than the gap without."], "caution": "Some of these results are doubtful; see the notes after them.", "values": {"formation_energy_eV_per_atom": -1.515, "energy_above_hull_meV_per_atom": 30, "cohesive_energy_eV_per_atom": 4.66, "band_gap_eV": 1.48, "gap_is_direct": false, "least_direct_gap_eV": 1.57, "density_g_per_cm3": 5.61, "volume_Å3_per_atom": 35.8, "magnetic_order": "none", "formation_energy_with_spin_orbit_eV_per_atom": -1.508, "band_gap_with_spin_orbit_eV": 1.31, "least_direct_gap_with_spin_orbit_eV": 1.45, "dimensions_of_bonding": 3, "is_polar": true, "nearest_neighbours_Å": {"Al–Te": 2.62, "La–Te": 3.14}, "neighbours": {"La1 and La2": "7 Te at 3.14 to 3.55 Å", "Al": "4 Te (3 at 2.62 and 1 at 2.67 Å) [AlTe₄ tetrahedron, angles 99 to 119°]", "Te1 and Te4": "1 Al at 2.62 Å and 3 La at 3.25 to 3.55 Å", "Te2": "1 Al at 2.67 Å and 4 La (2 at 3.38 and 2 at 3.41 Å)", "Te3": "4 La (1 at 3.14, 2 at 3.19 and 1 at 3.25 Å)"}, "lowest_mixture_of_other_formulas": [{"formula": "La2Te3", "space_group": "Pnma", "share_of_atoms": 0.75, "formation_energy_eV_per_atom": -1.885, "structure_is_by_analogy": true}, {"formula": "Al2Te3", "space_group": "P2_1/c", "share_of_atoms": 0.25, "formation_energy_eV_per_atom": -0.526, "structure_is_from": "the Materials Project"}], "energy_above_that_mixture_meV_per_atom": 30}, "structure": {"cell": {"a": 12.517, "b": 15.355, "c": 7.452}, "sites": [["La", "4a", 0, 0.0986, 0], ["La", "8b", 0.1807, 0.4026, 0.1063], ["Al", "4a", 0, 0.2975, 0.647], ["Te", "4a", 0, 0.2789, 0.2981], ["Te", "4a", 0, 0.458, 0.7836], ["Te", "8b", 0.1626, 0.0357, 0.3024], ["Te", "8b", 0.1676, 0.2359, 0.8146]], "relaxed_in": "r²SCAN+rVV10", "before_relaxation": {"source": "a calculated one from the Alexandria database", "space_group": "Cmc2_1", "cell": {"a": 12.54, "b": 15.501, "c": 7.51}, "sites": [["La", "4a", 0, 0.0991, 0], ["La", "8b", 0.1811, 0.4024, 0.102], ["Al", "4a", 0, 0.2985, 0.645], ["Te", "4a", 0, 0.2799, 0.2944], ["Te", "4a", 0, 0.4588, 0.7816], ["Te", "8b", 0.1623, 0.0332, 0.3004], ["Te", "8b", 0.1679, 0.2362, 0.8136]]}}, "notes_on_the_results": {"notes": ["Through its 7 Te, La1 shares edges with 8 La and 1 Al, and corners with 2 La and 1 Al. Through its 7 Te, La2 shares a face with 1 La, edges with 5 La and 1 Al, and corners with 5 La and 3 Al. Through its 4 Te, Al shares edges with 3 La, and corners with 7 La.", "The relaxed crystal is itself among the listed phases, one from Alexandria.", "No moments survive from a start with parallel spins.", "The band gap is indirect, from Γ to the zone-boundary point k = (0, 1, 0). The least direct gap lies at the zone-boundary point k = (0, 1, 0). Here k is in the reciprocal axes of the conventional cell.", "Its band edges weren't searched for again with spin–orbit coupling, so its gap with that may be too wide."]}, "run_times": {"relaxation_and_ground_state": ["The learned potential PET-MAD, first guess at the structure, which DFT may not use (20 atoms): 12 s on 4 vCPUs (Intel Xeon).", "r²SCAN+rVV10 single point (20 atoms, 3×3×3 k-mesh, spin-polarised): 24 s on 16 vCPUs (Intel Xeon 6975P-C).", "r²SCAN+rVV10 single point (20 atoms, 8 k-points): 29 s on 4 vCPUs (Intel Xeon Platinum 8124M).", "r²SCAN+rVV10 relaxation, 2 runs (20 atoms): 57 s (3×3×3 k-mesh, 6 steps) and 1.8 min (54 k-points, 2 steps) on 4 vCPUs.", "r²SCAN+rVV10 single point with band energies, 2 runs (20 atoms, 3×3×3 k-mesh): 20 s (bands at 28 k-points) and 51 s (bands at 47 k-points) on 16 vCPUs (AMD EPYC).", "r²SCAN+rVV10+SOC single point with band energies (20 atoms, 8 k-points, bands at 12 k-points): 4 s on one H100 GPU.", "Together these used 39 vCPU-minutes and 4 s of an H100."]}}